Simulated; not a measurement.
{"formula": "TlHoGeBr6", "space_group": "P312", "property": "effective masses", "method": {"name": "r²SCAN+rVV10 without spin–orbit coupling or phonons, as the bare bands' conductivity masses, averaged over each edge's carriers at 300 K", "program": "Our DFT code and BoltzTraP2 26.3.1", "known_error": "Without spin–orbit coupling, masses in compounds of Tl, Pb, Bi, Po or At can be far off, and in our tests on two lead chalcogenides were about four times the measured ones or more."}, "notes": ["A carrier's mass is the harmonic mean over directions.", "The distance to the next band is the least at one k-point, among the states within 0.1 eV of the edge.", "Spin–orbit coupling on its heavy atoms can change the masses markedly.", "Real 4f levels, which are left out, can lie within the gap, and then take the place of a band edge.", "Coordinates of k are in the reciprocal axes of the conventional cell.", "The remaining notes are on the crystal's structure and ground state.", "Ho is calculated as trivalent, with its 4f electrons held in the core, so their moment and levels are left out. Its PAW file is pslibrary's, regenerated with an added f projector that was set by agreement with VASP.", "The gap in r²SCAN+rVV10 is usually too narrow, but the 4f levels that are left out, above all Pr's and Tb's, can really lie inside a wide gap, and make the real one narrower still.", "With spin–orbit coupling a gap in r²SCAN+rVV10 is usually too narrow, so it needn't be nearer the real one than the gap without.", "The ground state's values with spin–orbit coupling are our DFT code's without it, plus the changes that VASP finds in r²SCAN, since our DFT code can't add it with our PAW files that hold 4f electrons in the core."], "caution": "The crystal's structure or ground state is in some doubt; see the notes after the results.", "structure": {"cell": {"a": 7.21, "c": 6.89}, "sites": [["Tl", "1a", 0, 0, 0], ["Ho", "1d", "1/3", "2/3", 0.5], ["Ge", "1f", "2/3", "1/3", 0.5], ["Br", "6l", 0.0018, 0.3734, 0.2666]], "relaxed_in": "r²SCAN+rVV10", "starting_structure": "a calculated one from the Alexandria database"}, "values": {"electron_mass_mₑ": 1.2, "electron_masses_by_direction_mₑ": {"in the ab plane": 1.4, "along c": 0.87}, "electron_density_of_states_mass_mₑ": 4.3, "effective_density_of_conduction_states_at_300_K_per_cm3": 2.2e+20, "conduction_bottom_at": "near k = (0.47, −0.22, 0.21)", "distance_to_the_next_conduction_band_eV": 0.11, "hole_mass_mₑ": 1.7, "hole_masses_by_direction_mₑ": {"in the ab plane": 1.5, "along c": 2.2}, "hole_density_of_states_mass_mₑ": 1.7, "effective_density_of_valence_states_at_300_K_per_cm3": 5.5e+19, "valence_top_at": "Γ", "distance_to_the_next_valence_band_eV": 0.99}, "ground_state": {"method": "r²SCAN+rVV10", "program": "our DFT code", "energy_above_hull_meV_per_atom": 28, "magnetic_order_without_4f_moments": "none"}, "notes_on_the_results": {"notes": ["The remaining notes are on the crystal's structure and ground state.", "The ground state's band edges weren't searched for again with spin–orbit coupling, so its gap with that may be too wide."]}, "run_times": {"this_property": ["Our DFT code, r²SCAN+rVV10 single point with band energies, 2 runs (9 atoms, 4×4×4 k-mesh): 17 s (bands at 1 k-point) and 18 s (bands at 34 k-points) on 4 vCPUs (Intel Xeon).", "Our DFT code, r²SCAN+rVV10 single point with band energies, 5 runs (9 atoms, 4×4×4 k-mesh): from 13 s (bands at 55 k-points) to 40 s (bands at 320 k-points) on 16 vCPUs (Intel Xeon), summing to 1.9 min.", "BoltzTraP2, band interpolation and Boltzmann transport (9 atoms, 4 bands, 506 irreducible k-points): 17 s on 4 vCPUs (AMD EPYC).", "Together these used 33 vCPU-minutes."]}}